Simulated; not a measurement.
{"formula": "ScTi3Rh4", "space_group": "P4/mmm", "property": "optical response and colour of a metal", "method": {"name": "r²SCAN", "program": "dft", "known_error": "In our tests on 21 metals, its reflectance near 633 nm missed the measured one by 4 percentage points in the median, but by 19 to 28 in copper, TiN and AuAl₂, and in an earlier test by 38 in VN."}, "notes": ["The spectrum is that of independent particles, without local fields or spin–orbit coupling. The free electrons' damping isn't calculated, but taken as 0.1 eV. The transitions between bands are smeared by 0.1 eV, and their lifetimes, which would smooth peaks and dips, are left out.", "A reflectance is a flat surface's at normal incidence, and the colour is that of its mirror reflection in daylight. They and ε are means over polarisations. The film is free-standing and has that mean ε, and the sunlight is AM1.5G. The sphere is far smaller than the wavelength, and a value for a range is a mean over photon energy. The dip is the lowest clear local minimum from 390 to 750 nm, and its place is only rough.", "The lowest plasmon is taken as the first energy at which ε₁ rises through zero with an ε₂ under 2, or under 5 if that zero is sharp. The strongest peak of energy loss can lie far higher. Over 8 eV ε₁ often grazes zero, so the plasmon can be many eV wide, and another zero could have counted. Its energy hasn't been tested against measurement."], "values": {"unscreened_plasma_energy_of_free_electrons_eV": 4.99, "least_unscreened_plasma_energy_over_polarisations_eV": 4.31, "polarisation_of_plasmon_and_onset": "along c", "lowest_plasmon_eV": 11.59, "interband_onset_eV": null, "reflectance_percent": {"450 nm": 47, "550 nm": 43, "633 nm": 48, "650 nm": 50}, "permittivity_at_633_nm": {"ε1": 1.1, "ε2": 16}, "dip_in_reflectance": {"wavelength_nm": 520, "reflectance_percent": 43}, "interband_ε2": {"0.5 eV": 41, "0.75 eV": 31, "1 eV": 26, "1.25 eV": 28, "1.5 eV": 22, "2 eV": 15, "3 eV": 18, "5 eV": 12}, "colour_CIELAB": {"L*": 72, "a*": 4, "b*": -2, "C*": 5}, "sunlight_absorbed_by_an_opaque_piece_percent": 43, "daylight_through_a_10_nm_film_percent": 30, "width_of_hyperbolic_range_eV": 0.0, "absorption_of_a_small_sphere_in_water_um2_per_um3": {"400 to 700 nm": 12, "700 to 1350 nm": 6.0}, "mean_interband_ε2_from_800_to_2500_nm": 29}, "structure": {"cell": {"a": 4.281, "c": 6.632}, "sites": [["Sc", "1a", 0, 0, 0], ["Ti", "1b", 0, 0, 0.5], ["Ti", "1c", 0.5, 0.5, 0], ["Ti", "1d", 0.5, 0.5, 0.5], ["Rh", "4i", 0, 0.5, 0.2616]], "relaxed_in": "r²SCAN", "starting_structure": "a calculated one from the Alexandria database"}, "ground_state": {"method": "r²SCAN", "program": "dft", "energy_above_hull_meV_per_atom": 43, "magnetic_order": "none"}, "notes_on_the_results": {"notes": ["The free electrons' plasma energy is 4.99 eV (4.3 across c and 6.1 along c). The plasmon is given for light polarised along c, where the crystal conducts best. That polarisation's ε₁ first rises through zero at 1.87 eV, but with an ε₂ of 13 that is too damped to count as a plasmon. The lowest zero that is sharp, or has little loss, is the plasmon at 11.59 eV.", "Up to 8 eV, the mean ε₂ of the transitions between bands has a local peak of 23 at 3.8 eV. For light polarised along c, the ε₂ of the transitions between bands is already over 1 at 0.3 eV, the lowest energy that is looked at, so no onset is given. A clear window, in which it stays under 1 just above the plasmon, is looked for only where the plasmon lies under 5 eV.", "At 633 nm, depending on the polarisation, it reflects 51% across c and 43% along c, a contrast of 8 points.", "The absorption of a small sphere of it in water has no strong, clear peak between 0.5 and 5 eV, but rises to 41 μm² per μm³ by 5 eV. The sphere's plasmon needs ε₁ near −3.5 and a small ε₂.", "From 1.00 eV to 1.23 eV, ε₁ is negative for one polarisation and positive for another, and that is the widest of several such stretches. But to count as hyperbolic it has to be larger in size than ε₂ in both, and no such range is 0.05 eV wide. Within that stretch it comes nearest at 1.12 eV, where ε is 3.3 + 36i across c and −20 + 15i along c."]}, "run_times": {"this_property": ["r²SCAN single point with independent-particle optics (8 atoms, 490 k-points, 245-point k-mesh for the optics, 138 bands, k·p interpolation between the k-points): 73 s on 4 vCPUs (AMD EPYC)."]}}